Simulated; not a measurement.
{"formula": "Co5Ni4Ir", "space_group": "P1", "property": "magnetic moments under pressure", "method": {"name": "r²SCAN, from cells of slightly less and more volume with the shape and atoms relaxed, at 0 K", "program": "dft", "known_error": "In our tests of r²SCAN on three strongly magnetic metals, the net moment's fall with pressure was within 12% of the measured one in two of them, but three times too small in YFe₂, and in 29 crystals whose d ln m/d ln V was 1 or more, another meta-GGA found no magnetic order in half, and typically differed by a factor of two in the rest."}, "notes": ["The values leave out spin–orbit coupling.", "The remaining notes are on the crystal's structure and ground state.", "r²SCAN puts the magnetic metals Cr, Fe and Co too low in energy beside many of their compounds, so one that has been made can seem unstable, most of all where that element is among its competing phases.", "The magnetic orders were compared without spin–orbit coupling, which is strong on Ir, and can change which is lowest.", "r²SCAN can give a metal moments that are too large, or that the real one lacks, and can choose the wrong order."], "structure": {"cell": {"a": 4.311, "b": 4.767, "c": 6.483, "alpha": 108.95, "beta": 89.93, "gamma": 116.75}, "sites": [["Co", "1a", 0, 0, 0], ["Co", "1a", 0.0498, 0.7951, 0.2972], ["Co", "1a", 0.2621, 0.2064, 0.7098], ["Co", "1a", 0.5978, 0.198, 0.1972], ["Co", "1a", 0.6548, 0.0133, 0.5056], ["Ni", "1a", 0.4049, 0.8114, 0.8085], ["Ni", "1a", 0.4613, 0.6044, 0.0978], ["Ni", "1a", 0.8052, 0.617, 0.6108], ["Ni", "1a", 0.8587, 0.4033, 0.9025], ["Ir", "1a", 0.2049, 0.4087, 0.4053]], "relaxed_in": "r²SCAN", "starting_structure": "a calculated one from the Alexandria database"}, "values": {"log_moment_slope_with_log_volume": 0.6, "hydrostatic_bulk_modulus_GPa": 230}, "ground_state": {"method": "r²SCAN", "program": "dft", "energy_above_hull_meV_per_atom": 22, "magnetic_order": "ferromagnetic"}, "notes_on_the_results": {"notes": ["With 2% less and more volume (steps of 0.02 in ln V), and the shape and atoms relaxed, in the same magnetic order, the pressure changes by +4.82 and −4.36 GPa, which is a bulk modulus of 230 GPa. Each 1% of volume changes a by 0.27%, b by 0.32% and c by 0.37%, and the angles too.", "The integral of the spin density's size, which is 1.53 μB per atom, changes by −1.18% when squeezed and by +1.20% when stretched, so d ln m/d ln V is 0.60. The net moment changes by −0.130 and +0.137 μB per formula unit."]}, "run_times": {"this_property": ["r²SCAN relaxation in a fixed cell, 11 runs (10 atoms, 880 k-points, spin-polarised): from 52 s (1 step) to 7.1 min (4 steps) on 16 vCPUs, summing to 47 min."]}}